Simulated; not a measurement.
{"formula": "Zr5Si2Se2", "space_group": "Cmce", "property": "plasma frequency and Fermi velocity", "method": {"name": "r²SCAN", "program": "The DFT code and BoltzTraP2 26.3.1", "known_error": "In our tests on 28 metals, its plasma frequencies missed the measured ones by 13% in the median and were mostly too high, most of all in the magnets Fe and FeSn, at 1.7 and 2.6 times the measured."}, "notes": ["BoltzTraP2 interpolated the bands from 4843 irreducible k-points. The sums over the Fermi surface are at 300 K, without spin–orbit coupling. The plasma frequency is Drude's, unscreened. All electrons are taken to have one mean free path λ, which isn't calculated. Correlations that make electrons heavier are left out."], "values": {"plasma_frequency_eV": 1.62, "rms_fermi_velocity_1e5_m_per_s": 2.25, "resistivity_times_mean_free_path_1e-16_ohm_m2": 47.2, "lowest_plasma_frequency_eV": 1.47, "highest_plasma_frequency_eV": 1.8, "resistivity_times_mean_free_path_along_best_axis_1e-16_ohm_m2": 40.3, "resistivity_times_mean_free_path_along_worst_axis_1e-16_ohm_m2": 57.4}, "structure": {"cell": {"a": 13.952, "b": 7.049, "c": 7}, "sites": [["Zr", "4a", 0, 0, 0], ["Zr", "16g", 0.129, 0.1689, 0.331], ["Si", "8f", 0, 0.1244, 0.6243], ["Se", "8d", 0.2036, 0, 0]], "relaxed_in": "r²SCAN", "starting_structure": "a calculated one from the Alexandria database"}, "ground_state": {"method": "r²SCAN", "program": "dft", "energy_above_hull_meV_per_atom": 50, "magnetic_order": "none"}, "notes_on_the_results": {"notes": ["The plasma frequency is 1.80 eV along c, 1.57 along b and 1.47 along a, with a root mean square of 1.62. On their own k-mesh, these sums have 0.38 states per eV and atom at the Fermi level.", "The resistivity times λ is 40.3 × 10⁻¹⁶ Ω m² along c, 47.0 along b and 57.4 along a, with a harmonic mean of 47.2."]}, "run_times": {"this_property": ["r²SCAN single point with band energies, 15 runs (18 atoms, 128 k-points): from 15 s (bands at 115 k-points) to 2.6 min (bands at 1,211 k-points) on 16 vCPUs, summing to 15 min.", "BoltzTraP2, band interpolation and Boltzmann transport, 5 runs (18 atoms, 10 bands): from 3 s (52 irreducible k-points) to 26 s (1,960 irreducible k-points) on 4 vCPUs (AMD EPYC), summing to 40 s.", "BoltzTraP2, band interpolation and Boltzmann transport (18 atoms, 10 bands, 4,843 irreducible k-points): 72 s on 32 vCPUs (AMD EPYC).", "Together these used 4.6 vCPU-hours."]}}